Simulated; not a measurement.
{"formula": "Ca4Au3As", "space_group": "I4/mmm", "property": "optical response and colour of a metal", "method": {"name": "r²SCAN", "program": "dft", "known_error": "In our tests on 21 metals, its reflectance near 633 nm missed the measured one by 4 percentage points in the median, but by 19 to 28 in copper, TiN and AuAl₂, and in an earlier test by 38 in VN."}, "notes": ["The spectrum is that of independent particles, without local fields or spin–orbit coupling. The free electrons' damping isn't calculated, but taken as 0.1 eV. The transitions between bands are smeared by 0.1 eV, and their lifetimes, which would smooth peaks and dips, are left out.", "A reflectance is a flat surface's at normal incidence, and the colour is that of its mirror reflection in daylight. They and ε are means over polarisations. The film is free-standing and has that mean ε, and the sunlight is AM1.5G. The sphere is far smaller than the wavelength, and a value for a range is a mean over photon energy.", "r²SCAN puts the filled d bands of Au too high, so any transitions from them begin too low, in a true metal by some tenths of an eV.", "The lowest plasmon is taken as the first energy at which ε₁ rises through zero with an ε₂ under 2, or under 5 if that zero is sharp. The strongest peak of energy loss can lie far higher. Over 8 eV ε₁ often grazes zero, so the plasmon can be many eV wide, and another zero could have counted. Its energy hasn't been tested against measurement."], "structure": {"cell": {"a": 5.118, "c": 14.335}, "sites": [["Ca", "8g", 0, 0.5, 0.1242], ["Au", "2a", 0, 0, 0], ["Au", "4e", 0, 0, 0.2434], ["As", "2b", 0, 0, 0.5]], "relaxed_in": "r²SCAN", "starting_structure": "a calculated one from the Alexandria database"}, "values": {"unscreened_plasma_energy_of_free_electrons_eV": 4.4, "least_unscreened_plasma_energy_over_polarisations_eV": 4.33, "polarisation_of_plasmon_and_onset": "none, as they are those of the mean ε", "lowest_plasmon_eV": 11.76, "interband_onset_eV": null, "reflectance_percent": {"450 nm": 57, "550 nm": 62, "633 nm": 60, "650 nm": 59}, "permittivity_at_633_nm": {"ε1": -3.4, "ε2": 24}, "interband_ε2": {"0.5 eV": 25, "0.75 eV": 8.2, "1 eV": 6.8, "1.25 eV": 11, "1.5 eV": 16, "2 eV": 22, "3 eV": 5.5, "5 eV": 5.4}, "plasmonic_quality_−ε1/ε2_at_633_nm": 0.14, "colour_CIELAB": {"L*": 82, "a*": -3, "b*": 4, "C*": 5}, "sunlight_absorbed_by_an_opaque_piece_percent": 44, "daylight_through_a_10_nm_film_percent": 25, "width_of_hyperbolic_range_eV": 0.0, "absorption_of_a_small_sphere_in_water_um2_per_um3": {"400 to 700 nm": 26, "700 to 1350 nm": 8.4}, "mean_interband_ε2_from_800_to_2500_nm": 11}, "ground_state": {"method": "r²SCAN", "program": "dft", "energy_above_hull_meV_per_atom": 60, "magnetic_order": "none"}, "notes_on_the_results": {"notes": ["The free electrons' plasma energy is 4.40 eV (4.3 across c and 4.5 along c). The mean ε₁ first rises through zero at 1.12 eV, but with an ε₂ of 8.8 that is too damped to count as a plasmon. The lowest zero that is sharp, or has little loss, is the plasmon at 11.76 eV. By axis, the lowest plasmons are: none under 8 eV (a zero at 1.10 eV is too damped) across c and 4.33 eV (a zero at 1.22 eV is too damped) along c.", "Up to 8 eV, the mean ε₂ of the transitions between bands has local peaks of 27 at 1.9 eV, 5.7 at 4.8 eV and 4.8 at 7.2 eV. It is already over 1 at 0.3 eV, the lowest energy that is looked at, so no onset is given. A clear window, in which it stays under 1 just above the plasmon, is looked for only where the plasmon lies under 5 eV.", "At 633 nm, by axis, ε is −7.9 + 25i across c and 5.6 + 24i along c. Depending on the polarisation, it reflects 63% across c and 54% along c, a contrast of 10 points by the unrounded values.", "Between 0.5 and 5 eV, a small sphere of it in water absorbs with its most prominent peak at 3.18 eV, where its cross-section for each volume is 71 μm² per μm³ and ε is −2.5 + 3.9i for the polarisation that absorbs most. The sphere's plasmon needs ε₁ near −3.5 and a small ε₂.", "From 3.93 eV to 4.32 eV, ε₁ is negative for one polarisation and positive for another, and that is the widest of several such stretches. But to count as hyperbolic it has to be larger in size than ε₂ in both, and no such range is 0.05 eV wide. Within that stretch it comes nearest at 4.08 eV, where ε is 1.3 + 5.0i across c and −2.9 + 5.7i along c."]}, "run_times": {"this_property": ["r²SCAN single point with independent-particle optics (8 atoms, 288 k-points, 144-point k-mesh for the optics, 130 bands, k·p interpolation between the k-points): 53 s on 4 vCPUs (AMD EPYC)."]}}